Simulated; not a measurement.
{"formula": "GaTa4Te4Se4", "space_group": "F-43m", "property": "phonon-limited electrical resistivity", "method": {"name": "An attempt at harmonic phonons and their coupling to each spin's electrons by linear response in PBEsol, without spin–orbit coupling", "program": "dft", "known_error": "It leaves out magnons and disorder of the spins, and in our tests it gave 0.24 to 0.79 times the measured resistivities of seven magnets that are ordered at 300 K, and Fe's current a polarisation of 21%, against 77% measured in a film (arXiv:2412.20531)."}, "notes": ["It's in PBEsol since we don't run r²SCAN's linear response on magnets."], "caution": "The crystal's structure or ground state is in some doubt; see the notes after the results.", "structure": {"cell": {"a": 10.897}, "sites": [["Ga", "4a", 0, 0, 0], ["Ta", "16e", 0.4025, 0.4025, 0.4025], ["Te", "16e", 0.136, 0.136, 0.136], ["Se", "16e", 0.6311, 0.6311, 0.6311]], "relaxed_in": "r²SCAN+rVV10", "starting_structure": "a calculated one from the Materials Project"}, "values": {"resistivity_300K_microohm_cm": null}, "ground_state": {"method": "r²SCAN+rVV10", "program": "dft", "energy_above_hull_meV_per_atom": 0, "magnetic_order": "ferromagnetic", "kind_of_order_is_decided_in_this_method": false}, "notes_on_the_results": {"notes": ["No value is given. PBEsol loses its moments, so the response would be of another state than the ground state's. Either state may be the real one.", "The remaining notes are on the crystal's structure and ground state.", "The magnetic order is undecided, since the lowest states are too close to rank with confidence. DFT often gives a metal weak moments that the real one lacks, so this one's may not be real.", "The ground state's Fermi level lies about 0.3 eV above a gap of about 0.4 eV, with 1 electron between them for every 13 atoms."]}, "run_times": {"this_property": ["PBEsol single point, 3 runs (13 atoms): from 21 s (3×3×3 k-mesh, spin-polarised) to 35 s (7×7×7 k-mesh, spin-polarised) on 4 vCPUs (Intel Xeon), summing to 85 s.", "PBEsol relaxation (13 atoms, 5×5×5 k-mesh, 5 steps): 19 s on 4 vCPUs (Intel Xeon).", "Together these used 6.9 vCPU-minutes."]}}